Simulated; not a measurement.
{"formula": "Ni2VTeSe2", "space_group": "P2_1/m", "property": "Bader charges", "method": {"name": "r²SCAN+rVV10, with Bader's analysis of the density", "program": "our DFT code", "known_error": "In our tests on over 100 crystals, our DFT code's and VASP's mean charges of an element differed by 0.01 e in the median, and by about 0.3 e at most, in perchlorates, where our DFT code's match a calculation with all the electrons."}, "notes": ["Sites are numbered by element in the order of the structure's list, and are given only where an element's atoms differ by 0.05 e or more.", "A Bader charge is not an oxidation state: in a salt it's usually smaller, and in an alloy it also counts how the atoms share the space.", "Our own script averages the atoms' charges, and gives any maximum of the density on a bond between two like atoms of a non-metal or metalloid to those atoms.", "Electrons between the atoms, as in an electride, count as an atom's unless the density has a maximum there.", "The values leave out spin–orbit coupling.", "The remaining notes are on the crystal's structure and ground state.", "Without a U, r²SCAN+rVV10 can turn an insulating sulfide or selenide with moments into a metal, as r²SCAN did GaV₄S₈ in our tests, though most such metals had no gap in HSE06 either.", "r²SCAN+rVV10 can give a metal moments that are too large, or that the real one lacks, and can choose the wrong order."], "values": {"mean_charges_e": {"Ni": 0.05, "V": 1.27, "Te": -0.14, "Se": -0.61}, "charges_of_unlike_sites_e": {"Ni1": 0.08, "Ni2": 0.02, "Se1": -0.57, "Se2": -0.66}, "mean_basin_volumes_Å3": {"Ni": 12.1, "V": 10.0, "Te": 30.7, "Se": 26.1}}, "structure": {"cell": {"a": 7.121, "b": 3.47, "c": 9.901, "beta": 106.9}, "sites": [["Ni", "2e", 0.0545, 0.25, 0.4345], ["Ni", "2e", 0.5931, 0.25, 0.0884], ["V", "2e", 0.2179, 0.25, 0.6966], ["Te", "2e", 0.5968, 0.25, 0.8295], ["Se", "2e", 0.7227, 0.25, 0.4857], ["Se", "2e", 0.9319, 0.25, 0.1863]], "relaxed_in": "r²SCAN+rVV10", "starting_structure": "a calculated one from the Open Quantum Materials Database"}, "ground_state": {"method": "r²SCAN+rVV10", "program": "our DFT code", "energy_above_hull_meV_per_atom": 77, "magnetic_order": "antiferromagnetic"}, "run_times": {"this_property": ["Our DFT code, r²SCAN+rVV10 single point with Bader charges (24 atoms, 196 k-points, spin-polarised): 4.5 min on 16 vCPUs (Intel Xeon)."]}}